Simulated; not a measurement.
{"stack_from_the_bottom_up": "Al(111) | 7 atomic planes of Ta-terminated rock-salt TaN(111) | Al(111)", "subject": "The electrical resistance and the adhesion of a thin crystalline layer between two conductors, as at the floor of a via in a chip's wiring.", "series": ["Conductors on both sides of 7 atomic planes of Ta-terminated rock-salt TaN(111) (what changes is the conductor, and with it the match of the lattices)", "Liners between two crystals of Al(111) (what changes is the liner, which is one sheet, a film of about 1 nm, or a few such films)"], "method": {"structure": "Plane-wave PAW r²SCAN in our DFT code, at 0 K, with a smooth cutoff centred on 510 eV and no spin–orbit coupling. The slab has 251 atoms and 110 Å², with vacuum beyond it and a dipole correction. Its crystals share one plane lattice, at which each bulk was relaxed along the normal. Each lead's outer planes keep that bulk's spacing, and the upper ones move as one block. The rest was relaxed with 8 k-points in the plane and 0.2 eV of Gaussian smearing, without spin.", "search": "The learned potentials PET-MAD-XS and PET-MAD proposed forms, in 1,170 relaxations and short anneals. Those varied each crystal's translation and twin, and the number of each lead's atoms at its face (by whole formula units), which come from or go to its bulk. The first, independent searches ended 0.00 and 0.02 J/m² over PET-MAD's lowest, and others went on from their forms, so a lower one may well exist. r²SCAN relaxed 7 forms, and the lowest that kept both leads' crystals whole is given, whose start PET-MAD had put 0.12 J/m² over its own. The faces, their terminations and orientation, and the repeat were chosen, and not searched. The interfaces were kept sharp, so mixing and reaction weren't tried. A separate search, which let N move, follows the structure.", "resistance": "Landauer transmission at zero bias between two semi-infinite perfect crystals, from plane-wave PAW DFT in our DFT code, in r²SCAN, PBEsol and LAK (the meta-GGA of Lebeda, Aschebrock and Kümmel), all on one structure. The junction's potential comes from a slab of 379 atoms, with about 15 Å or more of each crystal, k-points that span 38 Å or more, a Gaussian smearing of 0.1 eV and no search for lower electronic states. Each crystal's potential comes from a bulk run of its own. The plane waves fade out smoothly around 510 eV in r²SCAN, 480 eV in PBEsol and 570 eV in LAK. The conductance per area, G, is averaged over the electrons' energies at 300 K, with the atoms at rest, and is summed over 52 inequivalent k-points in r²SCAN, on a fixed mesh of 10×10. With G₁ and G₂ the perfect crystals' ballistic conductances, the specific resistance is 1/G − (1/G₁ + 1/G₂)/2, a formula that takes the arriving electrons' directions to be randomised. 1 fΩ m² is 10⁻¹⁵ Ω m².", "adhesion": "The work of adhesion parts two materials. A bare lead is left with a perfect, pure face, for which any atoms come from or go to its bulk, and a film stays on its other side. The stack has the same layers from both ends, so only its upper side was parted. Each half keeps the stack's plane lattice, and was shaken and relaxed by r²SCAN, with no search for reconstructions. The energies are single points with 16 k-points and 0.15 eV of smearing, extrapolated to none, each with a search for lower electronic states, which tries other magnetic orders in r²SCAN only. PBEsol and RPBE use r²SCAN's structures, scaled evenly to their own mean volume of the two leads."}, "checks_and_errors": {"resistance": "This method missed its lab check. On sharp joins of 27 pairs of elemental metals, the main method differed from the resistances measured in cold, mostly sputtered multilayers by a factor of 1.8 on average, with 16 too high, and several off by over threefold. A magnet counted by a quarter of the sum of its two spins' resistances. Without the 4 pairs that mix most in those samples the mean factor was 1.6. Where two pairs' measurements differ by over 75%, it ordered them rightly 83% of the time. Through a layer of h-BN it was many orders of magnitude under the one measurement, whose transferred sheet may not have been in clean contact. We found no usable measurement for a conducting liner, a residue or a compound's join. As a second code, SIESTA with TBtrans repeated 88 of our smaller junctions in PBEsol, on the same structures and by the same formula. Of those, 53 had a liner or residue, and 81 were drawn at random. It gave no result on 2 more. It hadn't finished 2 more. Our DFT code's whole resistance differed from SIESTA's by a median 1.9%, and by at most 17%.", "adhesion": "Works of adhesion missed our lab check, on 12 similar pairs, nearly all with Cu. Clean cells at 0 K differed from the measurements, most of which were made hot, by 99% of their size on average (10 too high).", "our_tests_of_these_stacks": "In 12 stacks, longer leads with refined k-points moved the resistance by under 4%, but by 9% through graphene. In eight, denser k-points moved the work by under 1%. Relaxing 4 Å more of each lead moved the work by up to 3%, and the resistance by up to 4% in six joins and by 5, 9 and 21% through three crystalline films. In 11 such stacks drawn at random, a search of twice the effort from another seed found a form over 0.01 J/m² lower once, by 0.08 J/m². The match matters more: Mo(001) | TiN(001) | Mo(001) had about three times the resistance and twice the adhesion with Mo[100] along TiN[110], atom for atom, as with their cube axes aligned, at 8:9 cells.", "limits": "The film has no vacancies or grain boundaries, and its atoms are at rest, so it lacks a real film's own resistivity, and its resistance needn't rise with its thickness. A real liner is often amorphous, off its formula or oxidised. A small repeat has no widely spaced misfit dislocations, and fixes the crystals' orientation and strain. The given work keeps TaN's Ta face ideal, both in the stack and bare, though the bare face is only a local minimum. "}, "layers_in_r²SCAN": {"lower Al": {"crystal": "fcc", "surface_cells": 16, "principal_strains_in_the_plane_percent": [-0.3, -0.3], "strain_along_the_normal_percent": 0.2}, "TaN": {"crystal": "rock salt", "surface_cells": 13, "principal_strains_in_the_plane_percent": [0.5, 0.5], "height_from_its_lowest_atom_to_its_highest_A": 7.83, "mean_and_largest_distance_of_an_atom_from_its_crystal's_site_A": [0.15, 0.24], "least_angle_between_its_closest_rows_of_metal_atoms_and_those_of_the_crystal_below_deg": 14}, "upper Al": {"crystal": "fcc", "surface_cells": 16, "principal_strains_in_the_plane_percent": [-0.3, -0.3], "strain_along_the_normal_percent": 0.2, "least_angle_between_its_closest_rows_of_metal_atoms_and_those_of_the_crystal_below_deg": 14, "orientation": "the lower lead's"}, "atoms_added_to_the_lower_and_the_upper_lead's_perfect_face": [0, 0]}, "resistance": {"by_method": {"r²SCAN": {"specific_resistance_fOhm_m2": 3.02, "conductance_per_fOhm_m2": 0.268, "perfect_crystal's_ballistic_conductance_per_fOhm_m2": 1.41, "percent_of_channels_reflected": 81.0, "change_in_the_resistance_on_every_other_k_point_percent": 0.1}, "PBEsol": {"specific_resistance_fOhm_m2": 2.82, "conductance_per_fOhm_m2": 0.286, "perfect_crystal's_ballistic_conductance_per_fOhm_m2": 1.48, "percent_of_channels_reflected": 80.7, "change_in_the_resistance_on_every_other_k_point_percent": 1.1}, "LAK": {"specific_resistance_fOhm_m2": 3.06, "conductance_per_fOhm_m2": 0.2644, "perfect_crystal's_ballistic_conductance_per_fOhm_m2": 1.39, "percent_of_channels_reflected": 81.0, "change_in_the_resistance_on_every_other_k_point_percent": -0.1}}, "range_across_methods_as_percent_of_their_mean": 8.1, "what_it_adds_to_a_via_of_10_by_10_nm_in_r²SCAN_ohm": 30.2}, "adhesion": {"TaN | upper Al": {"work_of_adhesion_J_m2": {"r²SCAN": 3.68, "PBEsol": 3.73, "RPBE": 3.11}, "work_functions_of_the_parted_faces_in_r²SCAN_eV": {"lower half": 4.92, "upper half": 4.13}}}, "with_copper_for_comparison": {"Cu(111) | 7 atomic planes of Ta-terminated rock-salt TaN(111) | Cu(111)": {"specific_resistance_fOhm_m2": {"r²SCAN": 2.15, "PBEsol": 2.08, "LAK": 2.22}, "least_work_of_adhesion_J_m2": {"r²SCAN": 4.02, "PBEsol": 4.27, "RPBE": 3.26}, "notes": ["These values are for the TaN's ideal Ta face. The lowest form that we found with N moved out from beneath such a face (2 N at the lower face and 2 N at the upper face, where each plane has 9 sites) is 0.63 J/m² lower in r²SCAN (8% of the two interfaces' summed works). Its resistance in fΩ m² is 3.26 in r²SCAN, 3.02 in PBEsol and 3.39 in LAK. Parting that form where it has such N takes 3.08 and 3.06 J/m² in r²SCAN, counted to bare TaN that keeps the moved N, and not to the ideal bare face, which mostly lies higher. That form also has the other twin and another number of atoms at a conductor's face."]}}, "bonds_and_charges_in_r²SCAN": {"lower Al | TaN": {"spacing_of_the_two_first_layers_A": 2.31, "their_ranges_of_heights_A": [0.52, 0.15], "pairs_of_the_two_materials": {"Al-N": {"shortest_A": 3.53}, "Al-Ta": {"shortest_A": 2.63, "within_3.19_A": {"per_nm2": 33.6, "mean_A": 2.84}}}, "atoms_at_the_interface": {"lower Al": {"Al": {"atoms": 16}}, "TaN": {"Ta": {"atoms": 13}}}}, "TaN | upper Al": {"spacing_of_the_two_first_layers_A": 2.31, "their_ranges_of_heights_A": [0.19, 0.58], "pairs_of_the_two_materials": {"N-Al": {"shortest_A": 3.53}, "Ta-Al": {"shortest_A": 2.64, "within_3.19_A": {"per_nm2": 33.6, "mean_A": 2.84}}}, "atoms_at_the_interface": {"TaN": {"Ta": {"atoms": 13}}, "upper Al": {"Al": {"atoms": 16}}}}, "the leads' deeper relaxed planes": {"lower Al": {"Al": {"atoms": 32}}, "upper Al": {"Al": {"atoms": 32}}}}, "notes": ["These values are for the TaN's ideal Ta face. The lowest form that we found with N moved out from beneath such a face (5 N at the lower face and 5 N at the upper face, where each plane has 13 sites) is 0.73 J/m² lower in r²SCAN (10% of the two interfaces' summed works). Its resistance in fΩ m² is 3.17 in r²SCAN, 2.89 in PBEsol and 3.32 in LAK. Parting that form where it has such N takes 2.49 and 2.41 J/m² in r²SCAN, counted to bare TaN that keeps the moved N, and not to the ideal bare face, which mostly lies higher."], "structure": {"about": "The relaxed slab. Its first 32 atoms and its next 32 are perfect crystal, which the lower and the upper lead continue.", "cell_A": [[11.2688, 0.0, 0.0], [-5.6344, 9.7591, 0.0], [0.0, 0.0, 44.0]], "atoms_A": [["Al", 5.634, 3.253, 8.811], ["Al", 4.226, 5.693, 8.811], ["Al", 2.817, 8.133, 8.811], ["Al", 7.043, 0.813, 8.811], ["Al", 8.452, 3.253, 8.811], ["Al", 7.043, 5.693, 8.811], ["Al", 5.634, 8.133, 8.811], ["Al", 9.86, 0.813, 8.811], ["Al", 0.0, 3.253, 8.811], ["Al", -1.409, 5.693, 8.811], ["Al", -2.817, 8.133, 8.811], ["Al", 1.409, 0.813, 8.811], ["Al", 2.817, 3.253, 8.811], ["Al", 1.409, 5.693, 8.811], ["Al", 0.0, 8.133, 8.811], ["Al", 4.226, 0.813, 8.811], ["Al", 4.226, 4.066, 6.5], ["Al", 2.817, 6.506, 6.5], ["Al", 1.409, 8.946, 6.5], ["Al", 5.634, 1.627, 6.5], ["Al", 7.043, 4.066, 6.5], ["Al", 5.634, 6.506, 6.5], ["Al", 4.226, 8.946, 6.5], ["Al", 8.452, 1.627, 6.5], ["Al", -1.409, 4.066, 6.5], ["Al", -2.817, 6.506, 6.5], ["Al", -4.226, 8.946, 6.5], ["Al", 0.0, 1.627, 6.5], ["Al", 1.409, 4.066, 6.5], ["Al", 0.0, 6.506, 6.5], ["Al", -1.409, 8.946, 6.5], ["Al", 2.817, 1.627, 6.5], ["Al", 8.041, 5.143, 35.046], ["Al", 6.632, 7.582, 35.046], ["Al", 10.858, 0.263, 35.046], ["Al", 9.45, 2.703, 35.046], ["Al", -0.411, 5.143, 35.046], ["Al", -1.819, 7.582, 35.046], ["Al", 2.407, 0.263, 35.046], ["Al", 0.998, 2.703, 35.046], ["Al", 2.407, 5.143, 35.046], ["Al", 0.998, 7.582, 35.046], ["Al", 5.224, 0.263, 35.046], ["Al", 3.815, 2.703, 35.046], ["Al", 5.224, 5.143, 35.046], ["Al", 3.815, 7.582, 35.046], ["Al", 8.041, 0.263, 35.046], ["Al", 6.632, 2.703, 35.046], ["Al", -1.819, 4.329, 37.357], ["Al", -3.228, 6.769, 37.357], ["Al", -4.636, 9.209, 37.357], ["Al", -0.411, 1.89, 37.357], ["Al", 0.998, 4.329, 37.357], ["Al", -0.411, 6.769, 37.357], ["Al", -1.819, 9.209, 37.357], ["Al", 2.407, 1.89, 37.357], ["Al", 3.815, 4.329, 37.357], ["Al", 2.407, 6.769, 37.357], ["Al", 0.998, 9.209, 37.357], ["Al", 5.224, 1.89, 37.357], ["Al", 6.632, 4.329, 37.357], ["Al", 5.224, 6.769, 37.357], ["Al", 3.815, 9.209, 37.357], ["Al", 8.041, 1.89, 37.357], ["Al", 9.812, 1.007, 15.817], ["Al", 8.336, 3.157, 15.845], ["Al", 7.153, 5.571, 15.912], ["Al", 5.595, 8.277, 15.815], ["Al", 1.338, 0.771, 15.906], ["Al", 0.225, 3.275, 15.847], ["Al", -1.104, 5.55, 15.861], ["Al", -2.758, 7.824, 15.845], ["Al", 3.977, 0.486, 15.818], ["Al", 2.875, 3.236, 15.845], ["Al", 1.667, 5.911, 15.769], ["Al", -0.02, 8.046, 15.394], ["Al", 6.607, 0.804, 15.76], ["Al", 5.503, 3.303, 15.894], ["Al", 4.323, 5.954, 15.871], ["Al", 2.686, 8.52, 15.755], ["Al", 8.422, 1.684, 13.49], ["Al", 7.032, 4.088, 13.49], ["Al", 5.617, 6.505, 13.48], ["Al", 4.192, 8.99, 13.495], ["Al", 0.01, 1.657, 13.527], ["Al", -1.395, 4.088, 13.523], ["Al", -2.837, 6.475, 13.476], ["Al", -4.255, 8.917, 13.528], ["Al", 2.821, 1.595, 13.527], ["Al", 1.472, 4.08, 13.518], ["Al", 0.012, 6.445, 13.361], ["Al", -1.463, 8.935, 13.37], ["Al", 5.617, 1.654, 13.421], ["Al", 4.256, 4.065, 13.503], ["Al", 2.846, 6.536, 13.452], ["Al", 1.409, 8.999, 13.37], ["Al", 7.044, 2.457, 11.129], ["Al", 5.634, 4.886, 11.139], ["Al", 4.24, 7.326, 11.128], ["Al", 8.473, 0.01, 11.105], ["Al", -1.412, 2.437, 11.16], ["Al", 8.44, 4.877, 11.136], ["Al", -4.225, 7.33, 11.147], ["Al", 0.006, 0.009, 11.159], ["Al", 1.406, 2.445, 11.161], ["Al", -0.012, 4.848, 11.109], ["Al", -1.426, 7.316, 11.103], ["Al", 2.797, 0.023, 11.117], ["Al", 4.212, 2.464, 11.129], ["Al", 2.812, 4.88, 11.133], ["Al", 1.413, 7.318, 11.103], ["Al", 5.627, 0.021, 11.105], ["Ta", -0.048, 8.402, 18.038], ["Ta", 3.062, 7.457, 18.156], ["Ta", 6.055, 6.828, 18.098], ["Ta", -2.275, 6.149, 18.189], ["Ta", 0.707, 5.266, 18.134], ["Ta", 3.859, 4.539, 18.13], ["Ta", 6.953, 3.842, 18.179], ["Ta", -1.349, 3.011, 18.077], ["Ta", 1.691, 2.336, 18.171], ["Ta", 4.834, 1.645, 18.09], ["Ta", 7.925, 0.758, 18.042], ["Ta", 10.868, 0.013, 18.123], ["Ta", -3.029, 9.177, 18.129], ["N", -0.341, 6.585, 19.414], ["N", 2.554, 5.751, 19.41], ["N", 5.552, 5.125, 19.459], ["N", -2.479, 4.293, 19.376], ["N", 0.277, 3.574, 19.444], ["N", 3.55, 2.761, 19.448], ["N", 6.54, 1.942, 19.346], ["N", 9.555, 1.336, 19.488], ["N", 1.21, 0.513, 19.426], ["N", -1.316, 9.632, 19.462], ["N", 1.61, 8.874, 19.302], ["N", 4.814, 8.075, 19.448], ["N", -3.623, 7.413, 19.462], ["Ta", -1.747, 7.744, 20.492], ["Ta", 1.496, 7.169, 20.649], ["Ta", 4.249, 6.417, 20.794], ["Ta", 7.399, 5.474, 20.587], ["Ta", -0.899, 4.868, 20.836], ["Ta", 2.109, 3.965, 20.533], ["Ta", 5.36, 3.275, 20.686], ["Ta", 8.1, 2.652, 20.663], ["Ta", 0.107, 1.85, 20.739], ["Ta", 2.83, 1.11, 20.709], ["Ta", 6.043, 0.325, 20.812], ["Ta", 3.37, 9.253, 20.566], ["Ta", -4.819, 8.618, 20.882], ["N", -2.352, 6.253, 21.93], ["N", 1.009, 5.374, 21.893], ["N", 3.874, 4.516, 21.744], ["N", 6.973, 3.999, 22.069], ["N", -1.392, 2.965, 21.865], ["N", 1.827, 2.493, 22.075], ["N", 4.599, 1.629, 21.898], ["N", 7.931, 0.888, 21.952], ["N", 10.646, 0.183, 21.908], ["N", -2.876, 9.067, 21.911], ["N", -0.042, 8.202, 21.805], ["N", 3.03, 7.761, 22.118], ["N", 6.105, 6.705, 21.909], ["Ta", -3.586, 7.5, 23.243], ["Ta", -0.493, 6.529, 23.052], ["Ta", 2.767, 5.871, 23.141], ["Ta", 5.472, 5.103, 23.236], ["Ta", -2.456, 4.427, 23.12], ["Ta", 0.328, 3.644, 23.123], ["Ta", 3.587, 3.022, 23.277], ["Ta", 6.451, 2.139, 23.022], ["Ta", 9.609, 1.408, 23.366], ["Ta", 1.304, 0.626, 23.041], ["Ta", -1.117, 9.616, 23.152], ["Ta", 1.566, 8.944, 23.155], ["Ta", 4.89, 8.16, 23.133], ["N", 7.365, 5.641, 24.38], ["N", -0.772, 4.949, 24.466], ["N", 2.1, 4.165, 24.39], ["N", 5.378, 3.339, 24.536], ["N", 8.238, 2.702, 24.386], ["N", 0.13, 1.843, 24.473], ["N", 3.087, 1.092, 24.352], ["N", 6.141, 0.522, 24.494], ["N", 3.474, 9.406, 24.448], ["N", -4.864, 8.751, 24.532], ["N", -1.698, 7.86, 24.338], ["N", 1.285, 7.104, 24.331], ["N", 4.295, 6.526, 24.517], ["Ta", 6.017, 6.815, 25.736], ["Ta", -2.1, 6.147, 25.702], ["Ta", 0.944, 5.47, 25.743], ["Ta", 3.913, 4.613, 25.69], ["Ta", 7.05, 3.927, 25.772], ["Ta", -1.132, 3.209, 25.681], ["Ta", 1.869, 2.355, 25.708], ["Ta", 4.77, 1.633, 25.762], ["Ta", 7.822, 1.033, 25.764], ["Ta", 10.845, 0.167, 25.872], ["Ta", -3.047, 9.025, 25.685], ["Ta", -0.032, 8.461, 25.684], ["Ta", 2.911, 7.772, 25.761], ["Al", 4.227, 7.569, 28.053], ["Al", 2.569, 9.652, 28.115], ["Al", 6.53, 2.495, 28.007], ["Al", 5.376, 5.134, 27.964], ["Al", -4.373, 7.896, 28.037], ["Al", 10.886, 0.303, 28.531], ["Al", 9.182, 2.468, 28.029], ["Al", 8.017, 5.211, 28.042], ["Al", -1.724, 7.689, 27.953], ["Al", 2.34, 0.599, 27.971], ["Al", 0.63, 2.795, 28.015], ["Al", -0.603, 5.141, 27.983], ["Al", 1.052, 7.425, 27.987], ["Al", 5.305, 0.165, 28.039], ["Al", 3.71, 2.851, 27.972], ["Al", 2.463, 5.212, 28.005], ["Al", 5.237, 6.74, 30.412], ["Al", 3.806, 9.143, 30.513], ["Al", 8.026, 1.876, 30.406], ["Al", 6.601, 4.337, 30.369], ["Al", -3.229, 6.802, 30.344], ["Al", -4.566, 9.2, 30.514], ["Al", -0.426, 1.957, 30.51], ["Al", -1.875, 4.322, 30.32], ["Al", -0.413, 6.755, 30.311], ["Al", -1.785, 9.243, 30.32], ["Al", 2.416, 1.9, 30.383], ["Al", 0.977, 4.307, 30.323], ["Al", 2.435, 6.717, 30.342], ["Al", 1.038, 9.175, 30.361], ["Al", 5.249, 1.893, 30.379], ["Al", 3.814, 4.299, 30.362], ["Al", 6.641, 5.932, 32.724], ["Al", 5.231, 8.37, 32.759], ["Al", 9.444, 1.082, 32.758], ["Al", 8.047, 3.52, 32.722], ["Al", -1.811, 5.948, 32.69], ["Al", -3.201, 8.369, 32.754], ["Al", 1.017, 1.083, 32.755], ["Al", -0.398, 3.548, 32.754], ["Al", 1.001, 5.957, 32.688], ["Al", -0.417, 8.387, 32.691], ["Al", 3.818, 1.066, 32.711], ["Al", 2.421, 3.52, 32.716], ["Al", 3.812, 5.943, 32.723], ["Al", 2.38, 8.383, 32.758], ["Al", 6.619, 1.074, 32.726], ["Al", 5.224, 3.509, 32.718]]}, "forms_with_N_moved_into_an_interface": {"method": "A separate search moved N from the plane just beneath either Ta face into the interface, and left vacancies. An N counts as moved if it ends beyond the outer Ta plane's mean height. In 405 relaxations, the learned potentials PET-MAD-XS and PET-MAD varied how many moved, their places and the crystals' translation. r²SCAN relaxed their lowest form for 5 counts of moved N. The share between the two faces is the potentials' choice, and an energy covers both. N wasn't taken from deeper planes or dissolved in a neighbour, so a lower form may well exist, and no barrier was calculated. The single points, transmissions and partings are made as for the given form, and the last two only where this one is lower.", "r²SCAN_energy_over_the_lowest_ideal_form_on_the_relaxations'_k_points_J_m2": {"0 N at the lower face and 1 at the upper": -0.15, "4 N at the lower face and 4 at the upper": -0.68, "4 N at the lower face and 5 at the upper": -0.69, "5 N at the lower face and 5 at the upper": -0.69, "5 N at the lower face and 6 at the upper": -0.64}, "the_lowest": {"form": "At lower Al | TaN, 5 N, for a plane's 13, lie 1.1 to 1.2 Å beyond the mean height of the TaN's outer Ta plane, and 1.9 to 2.0 Å from the nearest atom (Al) of the other material. At TaN | upper Al, 5 N, for a plane's 13, lie 1.1 to 1.2 Å beyond the mean height of the TaN's outer Ta plane, and 1.9 to 2.0 Å from the nearest atom (Al) of the other material.", "single_point_energy_over_the_given_form_J_m2": {"r²SCAN": -0.73, "PBEsol": -0.51, "RPBE": -0.69}, "specific_resistance_fOhm_m2": {"r²SCAN": 3.17, "PBEsol": 2.89, "LAK": 3.32}, "work_of_adhesion_with_the_moved_N_left_on_the_TaN_J_m2": {"lower Al | TaN": {"r²SCAN": 2.49, "PBEsol": 2.65, "RPBE": 1.94}, "TaN | upper Al": {"r²SCAN": 2.41, "PBEsol": 2.6, "RPBE": 1.89}}, "notes": ["Its work is counted to a bare face that keeps that N, whereas the given form's is counted to the ideal one. So it can be the smaller though this stack is lower, and a cut that takes the N from the TaN wasn't tried.", "The TaN's distortion and the other material's face can change too, so the changes in energy and resistance needn't be the moved N's alone."], "structure": {"about": "The relaxed slab. Its first 32 atoms and its next 32 are perfect crystal, which the lower and the upper lead continue.", "cell_A": [[11.2688, 0.0, 0.0], [-5.6344, 9.7591, 0.0], [0.0, 0.0, 44.0]], "atoms_A": [["Al", 5.634, 3.253, 8.811], ["Al", 4.226, 5.693, 8.811], ["Al", 2.817, 8.133, 8.811], ["Al", 7.043, 0.813, 8.811], ["Al", 8.452, 3.253, 8.811], ["Al", 7.043, 5.693, 8.811], ["Al", 5.634, 8.133, 8.811], ["Al", 9.86, 0.813, 8.811], ["Al", 0.0, 3.253, 8.811], ["Al", -1.409, 5.693, 8.811], ["Al", -2.817, 8.133, 8.811], ["Al", 1.409, 0.813, 8.811], ["Al", 2.817, 3.253, 8.811], ["Al", 1.409, 5.693, 8.811], ["Al", 0.0, 8.133, 8.811], ["Al", 4.226, 0.813, 8.811], ["Al", 4.226, 4.066, 6.5], ["Al", 2.817, 6.506, 6.5], ["Al", 1.409, 8.946, 6.5], ["Al", 5.634, 1.627, 6.5], ["Al", 7.043, 4.066, 6.5], ["Al", 5.634, 6.506, 6.5], ["Al", 4.226, 8.946, 6.5], ["Al", 8.452, 1.627, 6.5], ["Al", -1.409, 4.066, 6.5], ["Al", -2.817, 6.506, 6.5], ["Al", -4.226, 8.946, 6.5], ["Al", 0.0, 1.627, 6.5], ["Al", 1.409, 4.066, 6.5], ["Al", 0.0, 6.506, 6.5], ["Al", -1.409, 8.946, 6.5], ["Al", 2.817, 1.627, 6.5], ["Al", -3.919, 8.028, 35.069], ["Al", 0.307, 0.708, 35.069], ["Al", -1.102, 3.148, 35.069], ["Al", -2.51, 5.588, 35.069], ["Al", -1.102, 8.028, 35.069], ["Al", 3.124, 0.708, 35.069], ["Al", 1.715, 3.148, 35.069], ["Al", 0.307, 5.588, 35.069], ["Al", 1.715, 8.028, 35.069], ["Al", 5.941, 0.708, 35.069], ["Al", 4.533, 3.148, 35.069], ["Al", 3.124, 5.588, 35.069], ["Al", 4.533, 8.028, 35.069], ["Al", 8.758, 0.708, 35.069], ["Al", 7.35, 3.148, 35.069], ["Al", 5.941, 5.588, 35.069], ["Al", -2.51, 7.214, 37.379], ["Al", -3.919, 9.654, 37.379], ["Al", 0.307, 2.335, 37.379], ["Al", -1.102, 4.775, 37.379], ["Al", 0.307, 7.214, 37.379], ["Al", -1.102, 9.654, 37.379], ["Al", 3.124, 2.335, 37.379], ["Al", 1.715, 4.775, 37.379], ["Al", 3.124, 7.214, 37.379], ["Al", 1.715, 9.654, 37.379], ["Al", 5.941, 2.335, 37.379], ["Al", 4.533, 4.775, 37.379], ["Al", 5.941, 7.214, 37.379], ["Al", 4.533, 9.654, 37.379], ["Al", 8.758, 2.335, 37.379], ["Al", 7.35, 4.775, 37.379], ["Al", 9.764, 1.01, 15.545], ["Al", 8.093, 2.991, 15.659], ["Al", 7.054, 5.415, 15.885], ["Al", 5.781, 8.471, 15.748], ["Al", 1.177, 1.199, 15.885], ["Al", 0.033, 3.446, 15.497], ["Al", -1.607, 5.502, 15.911], ["Al", -2.763, 8.256, 15.91], ["Al", 4.155, 0.855, 15.567], ["Al", 2.781, 3.387, 15.911], ["Al", 1.746, 5.849, 15.88], ["Al", 0.092, 7.815, 15.872], ["Al", 6.858, 0.386, 15.794], ["Al", 5.505, 3.018, 15.951], ["Al", 4.451, 5.698, 15.935], ["Al", 3.204, 8.214, 15.779], ["Al", 8.4, 1.602, 13.339], ["Al", 7.015, 4.06, 13.408], ["Al", 5.685, 6.516, 13.565], ["Al", 4.262, 8.976, 13.378], ["Al", -0.004, 1.678, 13.343], ["Al", -1.465, 4.08, 13.415], ["Al", -2.828, 6.509, 13.594], ["Al", -4.182, 9.004, 13.501], ["Al", 2.751, 1.667, 13.438], ["Al", 1.489, 4.15, 13.422], ["Al", 0.011, 6.456, 13.55], ["Al", -1.397, 8.884, 13.499], ["Al", 5.635, 1.614, 13.416], ["Al", 4.25, 4.069, 13.574], ["Al", 2.895, 6.546, 13.5], ["Al", 1.414, 8.898, 13.418], ["Al", 7.027, 2.447, 11.08], ["Al", 5.625, 4.9, 11.142], ["Al", 4.243, 7.315, 11.125], ["Al", 2.811, 9.746, 11.091], ["Al", -1.421, 2.45, 11.092], ["Al", -2.826, 4.906, 11.113], ["Al", -4.213, 7.329, 11.175], ["Al", 0.026, -0.001, 11.096], ["Al", 1.42, 2.463, 11.089], ["Al", -0.005, 4.89, 11.135], ["Al", -1.415, 7.314, 11.164], ["Al", 2.838, 0.001, 11.145], ["Al", 4.223, 2.455, 11.133], ["Al", 2.844, 4.892, 11.127], ["Al", 1.408, 7.296, 11.125], ["Al", -0.009, 9.742, 11.127], ["Ta", -0.841, 8.932, 18.24], ["Ta", 2.063, 8.174, 18.176], ["Ta", 5.162, 7.412, 18.222], ["Ta", -3.103, 6.61, 18.29], ["Ta", 0.044, 5.975, 18.243], ["Ta", 3.003, 5.124, 18.218], ["Ta", 5.898, 4.439, 18.229], ["Ta", 9.053, 3.738, 18.293], ["Ta", 0.828, 2.981, 18.189], ["Ta", 3.824, 2.062, 18.176], ["Ta", 6.96, 1.544, 18.223], ["Ta", 9.92, 0.664, 18.253], ["Ta", -3.973, 9.647, 18.296], ["N", -1.459, 7.186, 16.988], ["N", 1.698, 6.413, 19.5], ["N", 4.688, 5.755, 19.528], ["N", 7.665, 4.922, 19.497], ["N", -0.574, 4.274, 17.078], ["N", 2.547, 3.398, 19.474], ["N", 5.565, 2.658, 19.49], ["N", 8.827, 1.999, 17.091], ["N", 0.387, 1.187, 19.473], ["N", 3.344, 0.145, 17.083], ["N", 0.866, 9.455, 19.478], ["N", 3.828, 8.664, 19.461], ["N", -4.255, 7.902, 17.105], ["Ta", -2.658, 8.398, 20.6], ["Ta", 0.196, 7.629, 20.615], ["Ta", 3.312, 6.994, 20.674], ["Ta", 6.496, 6.34, 20.644], ["Ta", -1.747, 5.429, 20.673], ["Ta", 1.043, 4.605, 20.579], ["Ta", 4.297, 3.949, 20.615], ["Ta", 7.438, 3.098, 20.622], ["Ta", -0.97, 2.503, 20.588], ["Ta", 2.25, 1.535, 20.589], ["Ta", 4.987, 0.849, 20.587], ["Ta", 8.247, 0.381, 20.568], ["Ta", 5.688, 9.07, 20.622], ["N", -3.091, 6.667, 21.962], ["N", -0.048, 5.965, 21.989], ["N", 2.964, 5.181, 21.896], ["N", 5.985, 4.41, 21.915], ["N", 8.998, 3.73, 22.061], ["N", 0.806, 2.865, 21.926], ["N", 3.809, 2.219, 21.946], ["N", 6.836, 1.416, 21.903], ["N", 9.911, 0.676, 21.925], ["N", -3.944, 9.709, 21.942], ["N", -0.88, 8.912, 21.935], ["N", 2.141, 8.19, 21.935], ["N", 5.087, 7.423, 21.944], ["Ta", -4.41, 7.965, 23.297], ["Ta", -1.452, 7.249, 23.228], ["Ta", 1.64, 6.275, 23.328], ["Ta", 4.831, 5.72, 23.283], ["Ta", 7.564, 5.083, 23.327], ["Ta", -0.372, 4.227, 23.309], ["Ta", 2.378, 3.536, 23.264], ["Ta", 5.494, 2.495, 23.285], ["Ta", 8.568, 1.966, 23.237], ["Ta", 0.33, 1.01, 23.248], ["Ta", 3.481, 0.368, 23.255], ["Ta", 0.731, 9.54, 23.295], ["Ta", 4.014, 8.731, 23.317], ["N", 6.559, 6.401, 26.793], ["N", -1.806, 5.399, 24.398], ["N", 1.15, 4.602, 26.799], ["N", 4.275, 3.934, 24.397], ["N", 7.237, 3.18, 24.406], ["N", -0.978, 2.405, 24.391], ["N", 2.061, 1.7, 24.383], ["N", 4.909, 0.893, 26.773], ["N", 8.196, 0.226, 24.438], ["N", 5.755, 9.042, 26.903], ["N", -2.686, 8.54, 26.871], ["N", 0.446, 7.681, 24.423], ["N", 3.384, 6.908, 24.442], ["Ta", 5.142, 7.383, 25.629], ["Ta", -2.985, 6.687, 25.644], ["Ta", -0.046, 5.929, 25.675], ["Ta", 2.915, 5.087, 25.67], ["Ta", 6.015, 4.497, 25.705], ["Ta", 8.958, 3.661, 25.674], ["Ta", 0.723, 2.939, 25.607], ["Ta", 3.803, 2.165, 25.587], ["Ta", 6.791, 1.434, 25.697], ["Ta", 9.971, 0.663, 25.697], ["Ta", -3.948, 9.706, 25.574], ["Ta", -0.87, 8.908, 25.598], ["Ta", 2.238, 8.262, 25.706], ["Al", 8.434, 0.748, 27.966], ["Al", 7.277, 3.158, 27.985], ["Al", 6.019, 5.579, 28.377], ["Al", 4.219, 8.402, 28.019], ["Al", 0.518, 0.898, 27.978], ["Al", -1.123, 2.855, 28.001], ["Al", -2.269, 5.228, 28.001], ["Al", -4.169, 7.974, 27.991], ["Al", 3.247, 0.584, 27.922], ["Al", 1.998, 3.302, 28.019], ["Al", 0.426, 5.45, 28.372], ["Al", -1.26, 7.609, 27.982], ["Al", 5.908, 0.655, 28.314], ["Al", 4.562, 3.499, 27.957], ["Al", 3.321, 5.945, 28.216], ["Al", 1.403, 7.956, 28.219], ["Al", 4.529, 9.69, 30.391], ["Al", 8.738, 2.3, 30.361], ["Al", 7.424, 4.729, 30.447], ["Al", 5.913, 7.276, 30.427], ["Al", -3.923, 9.663, 30.284], ["Al", 0.334, 2.345, 30.348], ["Al", -1.093, 4.702, 30.462], ["Al", -2.555, 7.155, 30.337], ["Al", -1.175, 9.593, 30.384], ["Al", 3.153, 2.313, 30.331], ["Al", 1.781, 4.755, 30.493], ["Al", 0.256, 7.194, 30.534], ["Al", 1.698, 9.638, 30.477], ["Al", 5.908, 2.377, 30.401], ["Al", 4.533, 4.793, 30.52], ["Al", 3.104, 7.271, 30.511], ["Al", 5.955, 8.861, 32.737], ["Al", 10.18, 1.531, 32.738], ["Al", 8.762, 3.938, 32.768], ["Al", 7.336, 6.406, 32.731], ["Al", -2.531, 8.825, 32.729], ["Al", 1.725, 1.507, 32.718], ["Al", 0.32, 3.946, 32.757], ["Al", -1.131, 6.381, 32.783], ["Al", 0.286, 8.842, 32.773], ["Al", 4.528, 1.5, 32.719], ["Al", 3.13, 3.931, 32.784], ["Al", 1.717, 6.398, 32.782], ["Al", 3.139, 8.866, 32.781], ["Al", 7.347, 1.528, 32.752], ["Al", 5.954, 3.952, 32.778], ["Al", 4.539, 6.417, 32.776]]}}}, "run_times": ["r²SCAN relaxation of a bulk crystal, in our DFT code, 2 runs (1 to 2 atoms): 4 to 6 s each on 8 vCPUs (AMD EPYC).", "r²SCAN relaxation of the bulk crystals on their common plane lattice, in our DFT code (2 atoms): 21 s on 16 vCPUs (AMD EPYC).", "search for the stack's forms with the learned potentials PET-MAD-XS and PET-MAD, 4 runs (245 atoms): 1,620 to 4,554 s each on 16 vCPUs (AMD EPYC, Intel Xeon).", "r²SCAN relaxation of the stack, in our DFT code, 12 runs (245 to 251 atoms): 58 to 138 s each on one H100.", "r²SCAN single point of a strained bulk crystal, in our DFT code (1 atoms): 40 s on 16 vCPUs (Intel Xeon).", "r²SCAN single point, in our DFT code, 5 runs (171 to 251 atoms): 96 to 157 s each on one H100.", "r²SCAN relaxation of one of the parted halves, in our DFT code, 5 runs (80 to 171 atoms): 12 to 43 s each on one H100.", "PBEsol relaxation of a bulk crystal, in our DFT code (1 atoms): 5 s on 8 vCPUs (AMD EPYC).", "PBEsol single point, in our DFT code, 5 runs (171 to 251 atoms): 51 to 70 s each on one H100.", "RPBE relaxation of a bulk crystal, in our DFT code (1 atoms): 5 s on 8 vCPUs (AMD EPYC).", "RPBE single point, in our DFT code, 5 runs (171 to 251 atoms): 56 to 77 s each on one H100.", "r²SCAN relaxation of one of the parted halves, in our DFT code (80 atoms): 48 s on 16 vCPUs (Intel Xeon).", "r²SCAN single point, in our DFT code, 3 runs (80 atoms): 427 to 769 s each on 16 vCPUs (AMD EPYC 9755, Intel Xeon).", "PBEsol single point, in our DFT code, 3 runs (80 atoms): 119 to 192 s each on 16 vCPUs (AMD EPYC, Intel Xeon 6975P-C).", "RPBE single point, in our DFT code, 3 runs (80 atoms): 118 to 303 s each on 16 vCPUs (AMD EPYC, AMD EPYC 9755).", "r²SCAN transmission in our DFT code, 2 runs (379 atoms): 182 to 195 s each on one H100.", "PBEsol transmission in our DFT code, 2 runs (379 atoms): 154 to 199 s each on one H100.", "LAK transmission in our DFT code, 2 runs (379 atoms): 227 to 237 s each on one H100.", "search for forms with N moved into an interface with the learned potentials PET-MAD-XS and PET-MAD (251 atoms): 2,203 s on 16 vCPUs (Intel Xeon)."]}